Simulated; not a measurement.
{"formula": "K2NaPmBr6", "space_group": "P2_1/c", "property": "orbital make-up of the electronic states", "method": {"name": "r²SCAN+rVV10, with Löwdin's projections of the states", "program": "our DFT code", "known_error": "In our tests on 61 crystals, our DFT code and VASP agreed within 0.05 eV on a centre and 1 point on a share nine times in ten, but another choice of orbitals often changes a share by 10 to 60% of itself, and typically moves a centre by 0.1 eV, or by 0.3 for an early metal's d and 0.7 for a metal's p."}, "notes": ["Our DFT code projects the states on free atoms' orbitals, made orthogonal by Löwdin's method, and our own script averages over energy, so counts and shares are approximate.", "A shell's centre is the mean energy of the middle 80% of its filled states, over all its element's atoms, and its marks are the means around their 10% and 90% points. Its count includes its share of the bonds, so a formally empty shell has one too.", "Energies are from the valence-band top, and states are counted down to −17 eV. A shell may have gaps between its marks, so its centre is a mean and needn't be a level. Weight in a distant band can pull a mark far out, and the centre too.", "The shares of the highest filled and the lowest empty state are means over any states that are degenerate with them. Those within 0.3 eV can differ, since a flatter band nearby can outweigh that state.", "The rest of the states lies in shells that aren't named, such as most elements' outer s, or in no orbital, as between the atoms. Most metals' empty p shells aren't projected on, so their neighbours' counts and shares take in part of that weight.", "The d shell of Pm is wide enough to take in part of the neighbours' states, so its weight in the filled states can be too high.", "These states are calculated without spin–orbit coupling, which would split Br 4p.", "The remaining notes are on the crystal's structure and ground state.", "Pm is calculated as trivalent, with its 4f electrons held in the core, so their moment and levels are left out. Its PAW file is pslibrary's, regenerated with an added f projector that was set by agreement with VASP.", "The gap in r²SCAN+rVV10 is usually too narrow, but the 4f levels that are left out, above all Pr's and Tb's, can really lie inside a wide gap, and make the real one narrower still."], "structure": {"cell": {"a": 7.445, "b": 8.078, "c": 13.063, "beta": 123.5}, "sites": [["K", "4e", 0.2125, 0.0897, 0.7475], ["Na", "2a", 0, 0, 0], ["Pm", "2d", 0.5, 0, 0.5], ["Br", "4e", 0.1284, 0.1868, 0.4436], ["Br", "4e", 0.2634, 0.6961, 0.4418], ["Br", "4e", 0.3691, 0.0323, 0.2501]], "relaxed_in": "r²SCAN+rVV10", "starting_structure": "a calculated one from the Alexandria database"}, "values": {"filled_shells": {"K 3p": {"electrons_per_atom": 6.0, "centre_eV": -11.57, "lower_mark_eV": -11.6, "upper_mark_eV": -11.5}, "Pm 5d": {"electrons_per_atom": 1.7, "centre_eV": null, "lower_mark_eV": null, "upper_mark_eV": -0.9}, "Br 4p": {"electrons_per_atom": 5.6, "centre_eV": -0.88, "lower_mark_eV": -1.8, "upper_mark_eV": -0.2}}, "shares_within_0.3_eV_of_the_valence_band_top_percent": {"Br 4p": 99, "the rest": 1}, "shares_within_0.3_eV_of_the_conduction_band_bottom_percent": {"Pm 5d": 82, "Br 4p": 11, "the rest": 7}, "shares_of_the_highest_filled_state_percent": {"Br 4p": 99, "the rest": 1}, "shares_of_the_lowest_empty_state_percent": {"Pm 5d": 81, "Br 4p": 10, "the rest": 9}}, "ground_state": {"method": "r²SCAN+rVV10", "program": "our DFT code", "energy_above_hull_meV_per_atom": 30, "magnetic_order_without_4f_moments": "none"}, "notes_on_the_results": {"notes": ["Part of Pm 5d lies far down, among the s bands, which pull its lower mark down to −12.0 eV, and can pull its centre too, which comes out at −2.41 eV, so neither is given as a value.", "The highest energy at which K 3p holds most of the states is −11.46 eV, and the next band begins 9.10 eV above that."]}, "run_times": {"this_property": ["Our DFT code, r²SCAN+rVV10 single point with density of states (20 atoms, 36 k-points, 280-point k-mesh for the density of states): 32 s on 16 vCPUs (AMD EPYC)."]}}